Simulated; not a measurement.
{"formula": "SnO2", "space_group": "P4_2/mnm", "property": "a dopant's or impurity's charge states, levels and formation energy", "of": {"defect": "H on O's site"}, "series": ["Guests on O's site in SnO2 (P4_2/mnm)", "H on O's site in different crystals"], "results": {"r²SCAN": {"method": {"name": "r²SCAN supercell at one k-point, searched from several starting structures in PBEsol, corrected for its size, and set against HSE06's band edges, with the energies of the states that are stable or nearly so from a larger supercell of 144 atoms", "program": "VASP 6.6.1 for the supercells and the alignment of the band edges, and our DFT code for the host's permittivities, gap in HSE06 and competing phases, with our own scripts for the search, the relaxations and the size correction", "known_error": "As it's run here, 16 levels of single donors were 0.12 eV from measured ones on average, or 39% of their mean depth. It gave no value for 4 more, which may be the harder ones. The tests of the method as it's run here weren't blind: the calculation, and our rules for which values count, were refined after results on those cases had been seen, though nothing was fitted to them. With earlier builds and no larger supercell, a blind test missed our pass mark on 20 donors, whose depths were 0.15 eV from measured ones on average (75% of the mean depth). Formation energies were checked only for 8 interstitial 3d metals in Si, and were 0.43 eV (16%) from measured ones on average, and mostly too low.", "formation_energies": "They are VASP's, all lowered by 0.10 eV, which is our DFT code's difference from it on single points at a charge of +1, each with its own elements. That is because VASP's PAW files here are lighter."}, "values": {"host_band_gap_in_HSE06_eV": 2.85, "stable_charges": [1, 0], "further_charges_may_be_stable": true, "transition_levels": [{"charges": "+1/0", "rests_on": "a hydrogen-like model with r²SCAN's band mass", "above_valence_band_eV": 2.83, "below_conduction_band_eV": 0.02, "kind": "shallow donor"}], "formation_energy_with_fermi_level_at_valence_band_top_eV": {"+1": -0.84, "0": 1.98}, "formation_energy_with_fermi_level_in_mid_gap_eV": 0.58, "growth_for_these_energies": {"favours_the_defect": "most", "chemical_potentials_from_elements_at_0_K_eV": {"H": -0.71, "O": -2.81}, "in_equilibrium_with": ["H₂ gas at 1000 K and 1 bar", "elemental Sn"]}}, "bader_charges": {"method": "Bader's partition of r²SCAN's density in our DFT code, on VASP's structures and spins, in units of e. They are usually much smaller than formal charges.", "by_the_cell's_charge": {"+1": {"guest": -0.51, "atom_that_it_replaces": -1.31, "nearest_neighbours": [{"element": "Sn", "count": 3, "mean_charge": 2.53, "in_the_perfect_crystal": 2.63}, {"element": "O", "count": 1, "mean_charge": -1.29, "in_the_perfect_crystal": -1.31}]}}}, "second_code": {"method": "Our DFT code repeated the stable states in r²SCAN as single points on VASP's structures and spins, with its own PAW files and its own energies of the elements. It then searched each for a lower electronic state, with the spin free and the atoms held. The structures, the band edges, any change in a larger supercell and any hydrogen-like estimate are taken from the first calculation, so those aren't checked.", "formation_energy_from_the_elements_in_mid_gap": {"VASP_eV": 2.78, "dft_eV": 2.68, "difference_as_percent": -3.5}, "search_by_charge": {"+1": "It found no state more than 0.05 eV lower."}}}, "HSE06": {"method": {"name": "HSE06 supercell at one k-point, with the atoms relaxed from where r²SCAN left them after a search in PBEsol, and corrected for its size, with r²SCAN's changes of energy in a larger supercell of 144 atoms", "program": "Our DFT code, after the semilocal runs in VASP 6.6.1, with our own scripts for the search, the relaxations and the size correction", "known_error": "As it's run here, 19 levels of single donors were 0.10 eV from measured ones on average, or 32% of their mean depth. It gave no value for 1 more, which may be the harder ones. The tests of the method as it's run here weren't blind: the calculation, and our rules for which values count, were refined after results on those cases had been seen, though nothing was fitted to them. With an earlier build of VASP, no larger supercell and the atoms held, a blind test missed our pass mark on 20 donors, whose depths were 0.13 eV from measured ones on average (59% of the mean depth)."}, "values": {"host_band_gap_eV": 2.86, "stable_charges": [1, 0], "further_charges_may_be_stable": true, "transition_levels": [{"charges": "+1/0", "rests_on": "a hydrogen-like model with r²SCAN's band mass", "above_valence_band_eV": 2.84, "below_conduction_band_eV": 0.03, "kind": "shallow donor"}]}}, "DD-RSH-CAM": {"method": {"name": "DD-RSH-CAM supercell at one k-point, with the atoms relaxed from where r²SCAN left them after a search in PBEsol, and corrected for its size, with r²SCAN's changes of energy in a larger supercell of 144 atoms", "program": "Our DFT code, after the semilocal runs in VASP 6.6.1, with our own scripts for the search, the relaxations and the size correction", "known_error": "As it's run here, 20 levels of single donors were 0.15 eV from measured ones on average, or 50% of their mean depth, and mostly too deep. The tests of the method as it's run here weren't blind: the calculation, and our rules for which values count, were refined after results on those cases had been seen, though nothing was fitted to them. With an earlier build of VASP, no larger supercell and the atoms held, a blind test missed our pass mark on 17 donors, whose depths were 0.19 eV from measured ones on average (79% of the mean depth)."}, "values": {"host_band_gap_eV": 4.14, "stable_charges": [1, 0], "further_charges_may_be_stable": true, "transition_levels": [{"charges": "+1/0", "rests_on": "a hydrogen-like model with r²SCAN's band mass", "above_valence_band_eV": 4.12, "below_conduction_band_eV": 0.03, "kind": "shallow donor"}]}}}, "agreement": "The functionals r²SCAN, HSE06 and DD-RSH-CAM agree that this defect can turn positive (a donor level), and that it is stable at a charge of +1 and 0. A level counts here however deep it is, and needn't dope the crystal. Further charges may be stable in each. The one level that can be compared is (+1/0): r²SCAN, HSE06 and DD-RSH-CAM make it shallow by the same hydrogen-like model, and differ by 1% of the gap. These results aren't independent: the hybrids start from r²SCAN's structures and spins, or from each other's, and try no other charge, and r²SCAN takes HSE06's band edges.", "formation_energy_from_the_elements_in_mid_gap": {"about": "The guest comes from its element at 0 K, and any atom that it replaces returns to its own, so no compound limits their chemical potentials. The Fermi level is in the middle of HSE06's gap, and each method has its own lowest charge there. The elements have r²SCAN's structures and magnetic orders in each method, but for weak moments and moves worth under 0.05 eV, and any change that r²SCAN found in a larger supercell is added in each. Unless it's noted otherwise, the r²SCAN and rev-vdW-DF2 values are VASP's, shifted by our DFT code's difference from it on single points in r²SCAN. The HSE06 value comes from the same code and supercells as its levels, with no dispersion forces. The rev-vdW-DF2 value comes from single points in VASP on r²SCAN's structures and spins, at each charge within 0.5 eV of the lowest in r²SCAN. HSE06's and rev-vdW-DF2's formation energies haven't been checked against measurements.", "r²SCAN": {"program": "VASP, shifted towards our DFT code", "charge": 1, "energy_eV": 2.68}, "HSE06": {"program": "our DFT code", "charge": 1, "energy_eV": 2.51, "by_charge_with_fermi_level_at_valence_band_top_eV": {"+1": 1.08}}, "rev-vdW-DF2": {"program": "VASP, shifted towards our DFT code", "charge": 1, "energy_eV": 2.56}, "agreement": {"on_the_sign": "they agree", "spread_eV": 0.17, "spread_as_percent_of_the_mean_size": 7}}, "explaining_quantities": {"about": "These are for the first supercell, and the charges that came out stable, except those whose energy is only an estimate. Each functional relaxes from the last one's structure, and stops once it's predicted to gain under 8 meV more (16 in r²SCAN, after its first step), so distances may be a few hundredths of an Å off its own minimum, or still the last one's. One k-point can split bonds that should be equal, by as much as 6% for a soft centre in a narrow gap, and so a splitting of that size doesn't show a real distortion. A guest's move off its site may be false too. Orbitals are Kohn–Sham ones at the supercell's one k-point, which misses the band edges, and count from that functional's own valence-band top with no correction for the cell's charge, so they aren't transition levels. The nearest atoms needn't all be bonded.", "host_band_edges_on_r²SCAN's_structure_with_the_mean_potentials_aligned": {"r²SCAN": {"valence_band_top_eV": 0.0, "conduction_band_bottom_eV": 1.8}, "HSE06": {"valence_band_top_eV": -0.92, "conduction_band_bottom_eV": 1.93}}, "host_static_permittivity_in_r²SCAN_principal_values": [9.6, 12.0, 12.0], "r²SCAN": {"moments_and_shares": "within VASP's atomic spheres", "nearest_atoms_of_the_replaced_atom_Å": {"Sn": [2.06, 2.07, 2.07]}, "by_charge": {"+1": {"no_atom_moved_in_this_functional": true, "nearest_atoms_Å": {"Sn": [2.12, 2.12, 2.17], "O": [2.55]}, "guest_off_its_site_Å": 0.02, "largest_move_of_a_host_atom_Å": 0.09, "the_cell's_moment_μB": 0, "highest_filled_orbital": {"eV": -0.21, "percent_on_the_guest": 0}, "lowest_empty_orbital": {"eV": 2.83, "percent_on_the_guest": 1}}}}, "HSE06": {"moments_and_shares": "Hirshfeld's and Voronoi's, in our DFT code", "nearest_atoms_of_the_replaced_atom_Å": {"Sn": [2.06, 2.06, 2.06]}, "by_charge": {"+1": {"nearest_atoms_Å": {"Sn": [2.13, 2.13, 2.2], "O": [2.54]}, "guest_off_its_site_Å": 0.02, "largest_move_of_a_host_atom_Å": 0.11, "the_cell's_moment_μB": 0, "highest_filled_orbital": {"eV": -0.2, "percent_on_the_guest": 1}, "lowest_empty_orbital": {"eV": 3.94, "percent_on_the_guest": 2}}}}, "DD-RSH-CAM": {"moments_and_shares": "Hirshfeld's and Voronoi's, in our DFT code", "nearest_atoms_of_the_replaced_atom_Å": {"Sn": [2.06, 2.06, 2.07]}, "by_charge": {"+1": {"nearest_atoms_Å": {"Sn": [2.13, 2.13, 2.23], "O": [2.54]}, "guest_off_its_site_Å": 0.02, "largest_move_of_a_host_atom_Å": 0.14, "the_cell's_moment_μB": 0, "highest_filled_orbital": {"eV": -0.19, "percent_on_the_guest": 4}, "lowest_empty_orbital": {"eV": 5.28, "percent_on_the_guest": 2}}}}}, "structure": {"host": {"relaxed_in": "r²SCAN", "relaxed_by": "our DFT code", "cell": {"a": 4.759, "c": 3.201}, "sites": [["Sn", "2a", 0, 0, 0], ["O", "4f", 0.3059, 0.3059, 0]], "starting_structure": "a measured one from the Crystallography Open Database"}, "defect_in_r²SCAN": {"supercell_vectors_Å": [[9.519, 0.0, 0.0], [0.0, 9.519, 0.0], [0.0, 0.0, 9.603]], "the_16_nearest_atoms_from_the_guest_by_charge_Å": {"+1": [["Sn", 0.95, 0.94, -1.64], ["Sn", 0.95, 0.95, 1.65], ["Sn", -1.53, -1.54, 0.0], ["O", 1.81, 1.8, 0.0], ["O", -0.56, 2.33, -1.58], ["O", 2.33, -0.56, -1.58], ["O", 2.33, -0.56, 1.58], ["O", -0.56, 2.33, 1.58], ["O", -2.35, -0.51, -1.57], ["O", -0.51, -2.34, 1.58], ["O", -0.51, -2.35, -1.57], ["O", -2.35, -0.51, 1.58], ["O", -0.01, -0.01, -3.18], ["O", 0.0, -0.01, 3.19], ["O", -2.93, 1.84, 0.0], ["O", 1.84, -2.94, 0.0]]}}}, "notes": {"on all the methods": ["Charges from +1 to −1 were calculated, in a supercell of 72 atoms whose images lie 9.5 Å apart. There, at one mean-value k-point, away from Γ, VASP relaxed 14 defect structures with PBEsol, and then, with r²SCAN, the best at each charge that the defect held. A relaxation stops, often at its first step in the second functional, once it is predicted to gain under 4 meV more in the first or 8 meV in the second (16 after its first step), and that gain is counted. One that runs out of steps may have up to 50 meV left. The size correction (after Kumagai and Oba) uses a static permittivity of 9.6 to 12.0 by axis. Of the structures in PBEsol, 4 began from random distortions, at a charge of +1. Where PBEsol left other forms near the best there, the lowest few were relaxed in r²SCAN too. That stage found no clearly lower state that is counted.", "At a charge of −1 the extra electrons spread widely from each of the search's usual starting structures that settled in PBEsol, whose conduction band lies too low. So four distorted starting structures were relaxed again at a k-point where that band lies 1.65 eV higher. None gave a settled structure with those electrons localised in the gap. A DX centre isn't ruled out.", "Only the nearest neighbours are listed, so longer bonds may be left out.", "Every value leaves out spin–orbit coupling, which in r²SCAN hardly changes the host's gap.", "The host was relaxed with its symmetry kept. On a coarser k-mesh that both codes took, VASP's gap with the supercell's PAW files differs from our DFT code's in HSE06 by −0.016 eV (−0.5%), and in DD-RSH-CAM by −0.038 eV (−0.9%).", "DD-RSH-CAM's share of exact exchange comes from the electronic permittivity in r²SCAN, and wasn't made self-consistent. Fitted to the screening in the random-phase approximation on r²SCAN's bands, its inverse range is 1.46 Å⁻¹.", "The search can still miss a lower structure. In 91 settled defects of a random sample, twelve further random starting structures at each charge that they held lowered the least energy at some Fermi level by over 0.1 eV in 11, in r²SCAN's first supercell. The median of those falls was 0.4 eV (17% of the gap), and the largest 1.9 eV. Counting unstable charges too, 27 of 424 states fell by over 0.1 eV. This record's values include no such further random structures.", "To scale any error here, 0.1 eV is 3.5% of this crystal's gap in HSE06. The tests and other runs of ours that the methods' notes cite mostly used earlier builds of the programs."], "on r²SCAN": ["Aligned by the mean electrostatic potential, HSE06's valence-band top lies 0.92 eV below r²SCAN's, and its conduction-band bottom 0.13 eV above r²SCAN's, whose gap is 1.80 eV with the supercell's settings. Unless it is said below, a deep level stays put while those edges move, so its depth changes by that edge's shift.", "With r²SCAN, VASP also relaxed the states that are stable or nearly so in a larger supercell, of 144 atoms whose images lie 13.5 Å apart, and corrected them likewise. That changed their energies by +0.02 eV at +1. The results include those changes, while the structures are the first cell's. Any other charge takes the change of the nearest one that was repeated. Counting from the valence-band top, the first cell alone gave (+1/0) shallow, about 0.025 eV from the conduction-band bottom by a hydrogen-like model.", "The level (+1/0) is shallow: no deeper state of its electron was found by a search that began in PBEsol, and a hydrogen-like model with a calculated band mass of 0.22 free-electron masses binds it by roughly 0.025 eV.", "At a charge of +1, it has 3 Sn at 2.12 to 2.17 Å and 1 O at 2.55 Å, where O had 3 Sn at 2.06 Å and 1 O at 2.61 Å.", "H₂ and O₂ are taken as no richer than at 1000 K and 1 bar, and all else is at 0 K. With the Fermi level less than 0.84 eV above the valence-band top its energy is below zero, so it would form until it had pushed the Fermi level back.", "HSE06 often makes so wide a gap too narrow, by a few tenths of an eV or, in the widest, by over 2 eV, so levels may lie further from one edge or both than is given, and one just inside the true gap may be missed. The edges' error also passes into the formation energies of charged states, and of those with a shallow or localised carrier.", "The chemical potentials rest on energies at 0 K in r²SCAN, by our DFT code, of the elements, the host and any competing phases, each relaxed within its symmetry and searched for lower magnetic states in small cells. Those phases were picked from lists of known and predicted crystals by earlier calculations and learned potentials' estimates, so one may have been missed. Unmeasured cells that seem to be only the host with a little of the guest weren't counted."], "on HSE06": ["Our DFT code then relaxed the perfect cell and two of the defect's structures in HSE06, on the same lattice. The perfect cell's atoms hardly moved. The valence-band top and the gap of 2.86 eV are HSE06's by our DFT code for the crystal's own cell, whose atoms were relaxed likewise, but on a k-mesh and with its symmetry kept. That widened the gap by 0.01 eV.", "At each structure's end our DFT code searched for a lower electronic state, with the net spin free. The atoms were held in that search, so it can miss a state that is lower only once they have moved. For the states that count it found none more than 0.03 eV lower.", "With r²SCAN, VASP also relaxed the states that are stable or nearly so in a larger supercell, of 144 atoms whose images lie 13.5 Å apart, and corrected them likewise. That changed their energies by +0.02 eV at +1. HSE06 wasn't run in that cell, and its energies at those charges are given the same changes. Any other charge takes the change of the nearest one that was repeated.", "As the Fermi level rises through the gap, the defect's charge goes from +1 to 0. (+1/0) is shallow: no deeper state of its electron was found, and a hydrogen-like model with a calculated band mass of 0.22 free-electron masses binds it by roughly 0.025 eV. No negative state was found to be stable in the gap.", "Counting from the valence-band top, the study from r²SCAN's energies, in HSE06's gap of 2.85 eV on r²SCAN's structure, has (+1/0) shallow, about 0.025 eV from the conduction-band bottom by a hydrogen-like model.", "At a charge of +1, it has 3 Sn at 2.13 to 2.20 Å and 1 O at 2.54 Å, where O had 3 Sn at 2.06 Å and 1 O at 2.61 Å.", "In HSE06 some of the charge is in a band at a charge of 0, so that state is left out.", "The defect's own relaxation in HSE06 gained 0.01 eV at +1.", "These further numbers aren't settled. A state at a charge of 0 isn't counted, since some of the charge is in a band. If it is counted, then by HSE06's own states, at +1 and 0, (+1/0) lies 0.81 eV inside the conduction band. The energy of so spread an electron depends on the cell. At its one k-point, the perfect crystal's lowest empty level lies 1.00 eV above the conduction-band bottom, and the electron gains up to 0.15 eV by exchange with itself.", "A shallow level's depth isn't the hybrid's own, since the model takes the mass and permittivity that the study in r²SCAN used. HSE06 often makes so wide a gap too narrow, by a few tenths of an eV or, in the widest, by over 2 eV, so levels may lie further from one edge or both than is given, and one just inside the true gap may be missed."], "on DD-RSH-CAM": ["Our DFT code then relaxed the perfect cell and two of the defect's structures in DD-RSH-CAM, on the same lattice. The perfect cell's atoms moved by up to 0.01 Å, which gained 0.02 eV, and the defect's structures were given the same moves beforehand. The valence-band top and the gap of 4.14 eV are DD-RSH-CAM's by our DFT code for the crystal's own cell, whose atoms were relaxed likewise, but on a k-mesh and with its symmetry kept. That widened the gap by 0.02 eV. DD-RSH-CAM's share of exact exchange falls from 100% at short range to 24% at long range, which is the inverse of the crystal's electronic permittivity, and is half way between at 0.3 Å.", "At each structure's end our DFT code searched for a lower electronic state, with the net spin free. The atoms were held in that search, so it can miss a state that is lower only once they have moved. For the states that count it found none more than 0.03 eV lower.", "With r²SCAN, VASP also relaxed the states that are stable or nearly so in a larger supercell, of 144 atoms whose images lie 13.5 Å apart, and corrected them likewise. That changed their energies by +0.02 eV at +1. DD-RSH-CAM wasn't run in that cell, and its energies at those charges are given the same changes. Any other charge takes the change of the nearest one that was repeated.", "As the Fermi level rises through the gap, the defect's charge goes from +1 to 0. (+1/0) is shallow: no deeper state of its electron was found, and a hydrogen-like model with a calculated band mass of 0.22 free-electron masses binds it by roughly 0.025 eV. No negative state was found to be stable in the gap.", "Counting from the valence-band top, the study from r²SCAN's energies, in HSE06's gap of 2.9 eV, has (+1/0) shallow, about 0.025 eV from the conduction-band bottom by a hydrogen-like model.", "At a charge of +1, it has 3 Sn at 2.13 to 2.23 Å and 1 O at 2.54 Å, where O had 3 Sn at 2.06 Å and 1 O at 2.60 Å.", "In DD-RSH-CAM some of the charge is in a band at a charge of 0, so that state is left out.", "The defect's own relaxation in DD-RSH-CAM gained 0.03 eV at +1.", "These further numbers aren't settled. A state at a charge of 0 isn't counted, since some of the charge is in a band. If it is counted, then by DD-RSH-CAM's own states, at +1 and 0, (+1/0) lies 0.55 eV inside the conduction band. The energy of so spread an electron depends on the cell. At its one k-point, the perfect crystal's lowest empty level lies 1.06 eV above the conduction-band bottom, and the electron gains up to 0.45 eV by exchange with itself.", "A shallow level's depth isn't the hybrid's own, since the model takes the mass and permittivity that the study in r²SCAN used. In our tests on oxides of Zn, Cd or main-group metals, DD-RSH-CAM's gap was usually wider than the measured one, in nine of them by 0.7 eV on average. So this gap may be too wide, and levels may lie nearer one edge or both than is given."]}, "run_times": ["HSE06 single point, with a search for lower states, in our DFT code (72 atoms): 282 s on 8 vCPUs (AMD EPYC).", "HSE06 relaxation, with a search for lower states, in our DFT code (72 atoms): 14 s on one H200.", "HSE06 band edges of the host in our DFT code (6 atoms): 7 s on 16 vCPUs (AMD EPYC).", "HSE06 relaxation of the host's own cell in our DFT code (6 atoms): 16 s on 8 vCPUs (AMD EPYC).", "HSE06 band edges of the host in our DFT code (6 atoms): 15 s on 8 vCPUs (AMD EPYC).", "HSE06 relaxation, with a search for lower states, in our DFT code, 2 runs (72 atoms): 871 to 1,119 s each on 8 vCPUs (Intel Xeon).", "DD-RSH-CAM single point, with a search for lower states, in our DFT code (72 atoms): 334 s on 8 vCPUs (AMD EPYC).", "DD-RSH-CAM relaxation, with a search for lower states, in our DFT code (72 atoms): 16 s on one H100.", "DD-RSH-CAM band edges of the host in our DFT code (6 atoms): 11 s on 16 vCPUs (AMD EPYC).", "DD-RSH-CAM relaxation of the host's own cell in our DFT code (6 atoms): 16 s on 8 vCPUs (AMD EPYC).", "DD-RSH-CAM band edges of the host in our DFT code (6 atoms): 15 s on 8 vCPUs (AMD EPYC).", "DD-RSH-CAM relaxation, with a search for lower states, in our DFT code, 2 runs (72 atoms): 1,357 to 1,718 s each on 8 vCPUs (Intel Xeon).", "HSE06 single point of a reference in our DFT code, 2 runs (2 atoms): 5 to 10 s each on 8 vCPUs (AMD EPYC).", "r²SCAN single point, with a search for lower states, in our DFT code, 2 runs (72 atoms): 32 to 38 s each on 8 vCPUs (AMD EPYC).", "r²SCAN single point of a reference in our DFT code, 2 runs (2 atoms): 4 to 9 s each on 8 vCPUs (AMD EPYC)."]}